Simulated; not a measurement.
{"series": "The dislocations of Fe, each in its lowest form found", "what_changes": "the dislocation", "about": "These values are gathered from the members' own records, and the series may have further members that aren't given here. A pair of members is compared in the methods that have both. The methods disagree on it if two put it in opposite orders, each by more than any stated margin, and it's otherwise too close to tell if one is within that margin. Signs are counted likewise. A percentage is null where the mean size is within the margin. Agreement between methods doesn't show that they're right.", "quantities": [{"quantity": "the excess energy in that array, in eV for each Å of line", "methods_and_checks": ["Plane-wave PAW DFT, on periodic arrays of dislocations 1 to 4 nm apart. PBEsol relaxed the structures, or RPBE those of Fe, Co and Ni, and the other methods are single points. Three cores were compared with electron micrographs, within a check that failed on semiconductors. r²SCAN makes Al's Lomer core compact, as seen. In PBEsol, Ti's prismatic edge is 7% too narrow, and the partials of Al's 60° dislocation are 24% too far apart (18–36% by other fits, with 30% allowed). Energies, bond lengths and all other cores, including every bcc one, are unchecked."], "members": [{"member": "1/2⟨111⟩ screw dislocation", "RPBE": 0.553, "r²SCAN": 0.43}, {"member": "1/2⟨111⟩ 71° mixed dislocation", "RPBE": 0.96, "r²SCAN": 0.959}, {"member": "1/2⟨111⟩ edge dislocation", "RPBE": 0.973, "r²SCAN": 1.002}, {"member": "⟨100⟩ edge dislocation", "RPBE": 1.221, "r²SCAN": 1.163}], "agreement": {"margin": 0.005, "r²SCAN against RPBE": {"on_each_member's_sign": {"agree": 4, "disagree": 0}, "on_each_pair's_order": {"agree": 6, "disagree": 0}, "mean_difference": -0.0383, "mean_absolute_difference_as_percent_of_the_mean_size": 5.7, "mean_absolute_difference_in_changes_between_members_as_percent_of_their_mean_size": 25.4}}}]}